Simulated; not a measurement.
{"formula": "GaAl4Sb5", "space_group": "Imm2", "property": "point defect", "of": {"defect": "interstitial Sb"}, "method": {"name": "r²SCAN+rVV10 supercell at one k-point, searched from several starting structures in PBEsol, corrected for its size, and set against HSE06's band edges", "program": "VASP 6.6.1, with our DFT code for the band edges and the permittivity, and pydefect 0.10.1 for the correction", "known_error": "This sort of defect wasn't checked systematically, but donors' levels deeper than 0.1 eV were 0.4 eV from measured ones on average, and anion vacancies' 0.6 eV; formation energies were 0.5 eV off for Schottky and Frenkel pairs, nearly all in halides, and a like calculation of neutral oxygen vacancies was 0.8 eV off."}, "notes": ["Charges from +1 to −3 were calculated, in a supercell of 50 atoms whose images lie 10.7 Å apart. There, at one mean-value k-point, away from Γ, VASP relaxed 18 defect structures with PBEsol, and then, with r²SCAN+rVV10, the best at each charge that the defect held. A relaxation stops, often at its first step in the second functional, once it is predicted to gain under 4 meV more in the first or 8 meV in the second, and that gain is counted. One that runs out of steps may have up to 50 meV left. The size correction (after Kumagai and Oba) uses a static permittivity of 12.2 to 12.3 by axis.", "The remaining notes are on the crystal's structure and ground state.", "The gap in r²SCAN+rVV10 is typically 20 to 30% too narrow, by our tests.", "With spin–orbit coupling a gap in r²SCAN+rVV10 is usually too narrow, so it needn't be nearer the real one than the gap without."], "caution": "Some of these results are doubtful; see the notes after them.", "structure": {"cell": {"a": 4.35, "b": 21.729, "c": 6.142}, "sites": [["Ga", "2a", 0, 0, 0], ["Al", "4d", 0, 0.1996, 0.0005], ["Al", "4d", 0, 0.4004, 0.0001], ["Sb", "2b", 0, 0.5, 0.7476], ["Sb", "4d", 0, 0.0994, 0.7503], ["Sb", "4d", 0, 0.2999, 0.7506]], "relaxed_in": "r²SCAN+rVV10", "starting_structure": "a calculated one from the Materials Project"}, "values": {"host_band_gap_eV": 1.6, "stable_charges": [1, 0, -1], "transition_levels": [{"charges": "+1/0", "above_valence_band_eV": 0.62, "below_conduction_band_eV": 0.98}, {"charges": "0/-1", "above_valence_band_eV": 0.8, "below_conduction_band_eV": 0.8}], "formation_energy_with_fermi_level_at_valence_band_top_eV": {"+1": 2.67, "0": 3.28, "-1": 4.08}, "formation_energy_with_fermi_level_in_mid_gap_eV": 3.28, "growth_for_these_energies": {"favours_the_defect": "most", "chemical_potentials_from_elements_at_0_K_eV": {"Sb": 0.0}, "in_equilibrium_with": ["elemental Sb"]}, "opposite_growth": {"chemical_potentials_from_elements_at_0_K_eV": {"Sb": -0.41}, "in_equilibrium_with": ["elemental Ga", "solid AlSb from the Materials Project"], "adds_to_formation_energy_eV": 0.41}, "unpaired_electrons": {"+1": 0, "0": 1, "-1": 0}, "capture_of_a_carrier": {"charge_before": 0, "captures": "electron", "zero_phonon_line_eV": 0.8, "relaxation_energy_eV": 0.13, "mean_phonon_energy_meV": 24, "huang_rhys_factor": 5.2, "classical_barrier_to_nonradiative_capture_eV": 0.9, "emission_peak_if_radiative_eV": 0.67, "emission_width_at_300_K_eV": 0.2}}, "ground_state": {"method": "r²SCAN+rVV10", "program": "our DFT code", "energy_above_hull_meV_per_atom": 1, "magnetic_order": "none"}, "notes_on_the_results": {"notes": ["Aligned by the mean electrostatic potential, HSE06's valence-band top lies 0.19 eV below r²SCAN+rVV10's, and its conduction-band bottom 0.15 eV above r²SCAN+rVV10's, whose gap is 1.26 eV with the supercell's settings. These values leave out spin–orbit coupling, which narrows the ground state's gap by 0.22 eV. Unless it is said below, a deep level stays put while those edges move, so its depth changes by that edge's shift.", "At a charge of −1, it has 1 Ga at 2.53 Å, 2 Al at 2.76 Å and 1 Sb at 2.85 Å, and one Sb atom has moved 1.5 Å away from it. At a charge of 0, with one unpaired electron and 57% of the atoms' spin on two Sb, it has 1 Ga at 2.57 Å, 1 Sb at 2.79 Å and 2 Al at 2.83 Å, and one Sb atom has moved 1.5 Å away from it. At a charge of +1, it has 1 Ga at 2.51 Å and 2 Sb at 2.80 Å, and one Ga atom has moved 1.1 Å away from it.", "These energies put the crystal 1 meV per atom above its competing phases of other formulas, which is within the functional's error, so it is taken as level with them, which narrows the chemical potentials' range or fixes them.", "At a charge of 0 the defect can capture an electron from the conduction-band bottom, which frees 0.80 eV. The atoms then move, by 2.2 amu^½ Å in mass-weighted distance, and give 0.13 eV to phonons, so the emission peaks at 0.67 eV. By the forces that set off that motion, the phonons' mean energy is 24 meV, and so the Huang–Rhys factor is 5.2. That makes the band 0.13 eV wide at half its height in the cold, and 0.20 eV at 300 K. The two states' parabolas cross 0.90 eV up, which is the classical barrier to capture without light. Any error in HSE06's gap passes into these energies. Stiff modes rule the phonons' mean energy, so the Huang–Rhys factor is a lower bound. In our tests in GaN, this method's emission peaks were 0.15 to 0.9 eV too low.", "With the Fermi level at the valence-band top, the formation energy is 7.13 eV at a charge of −2 and 9.05 eV at −3. By these runs those charges are never stable, and in a larger cell the defect may not keep them.", "The charge 0 is stable by only 0.09 eV, which is within this method's error, so it may not be stable at all. Each charge's spin was chosen in PBEsol, at a k-point that splits degenerate levels, so a higher one may be the true one. Only its likeliest places were calculated, so a lower one may have been missed. Only the nearest neighbours are listed, so longer bonds may be left out."]}, "run_times": {"this_property": ["Our DFT code, r²SCAN single point, 2 runs (10 atoms): 7 s (36 k-points) and 18 s (200 k-points) on 4 vCPUs (Intel Xeon).", "Our DFT code, r²SCAN single point with band energies, 4 runs (10 atoms): from 9 s (36 k-points, bands at 10 k-points) to 20 s (36 k-points, bands at 62 k-points) on 4 vCPUs, summing to 60 s.", "Our DFT code, HSE06 single point with band energies (10 atoms, 64 k-points, bands at 3 k-points): 2.0 min on 16 vCPUs (AMD EPYC).", "Our DFT code, r²SCAN DFPT Γ-point phonons, permittivity and Born charges with their ground state (10 atoms, 64 k-points, 432-point k-mesh for the density and further k-points of its own for the field's response): 2.0 min on 16 vCPUs (AMD EPYC).", "pydefect, finite-size charge corrections, 26 runs: 2 to 3 s each on 4 vCPUs, summing to 60 s.", "Its runs, timed or not, include those on the perfect crystal, and any on an element, but not those behind its hull of competing phases."]}}